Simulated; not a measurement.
{"formula": "GaSi3C3N", "space_group": "Pm", "property": "electronic permittivity and Born charges", "method": {"name": "HSE06 perturbation theory, with the ions held, on the structure from r²SCAN", "program": "dft", "known_error": "In our tests of HSE06 on 19 crystals without moments, the electronic permittivity was typically 2% from the measured one, and at worst 35% too low."}, "notes": ["The indices and the reflectance, at normal incidence, hold well below the gap and above the vibrations, and the polarisability is by Clausius and Mossotti's relation. A single permittivity is a mean over directions, and the single index and the reflectance follow from the mean electronic permittivity. The principal indices are listed lowest first, and the birefringence is their spread.", "Tensors have x along a and y in the plane of a and b, and a Born tensor is that of the atom at its site's listed position, with a row for each direction of the field. An element's sites are numbered in the structure's order.", "The structure's stability wasn't tested in HSE06.", "The remaining notes are on the crystal's structure and ground state.", "The gap in r²SCAN is typically 20 to 30% too narrow, by our tests."], "values": {"electronic_permittivity": 6.09, "refractive_index": 2.47, "principal_refractive_indices": [2.449, 2.452, 2.502], "birefringence": 0.053, "reflectance_below_the_gap": 0.179, "electronic_polarisability_Å3_per_formula_unit": 12.6, "electronic_permittivity_tensor": [[6.26, 0, -0.01], [0, 6.0, 0], [-0.01, 0, 6.01]], "born_charges_e": [{"site": "Ga", "mean": 2.54, "tensor": [[2.71, 0, -0.06], [0, 2.4, 0], [-0.07, 0, 2.51]]}, {"site": "Si1", "mean": 2.73, "tensor": [[2.89, 0, -0.09], [0, 2.63, 0], [0.06, 0, 2.68]]}, {"site": "Si2", "mean": 2.93, "tensor": [[3.0, 0, 0.14], [0, 2.92, 0], [-0.02, 0, 2.88]]}, {"site": "Si3", "mean": 2.95, "tensor": [[3.01, 0, 0.04], [0, 2.94, 0], [0.05, 0, 2.9]]}, {"site": "C1", "mean": -2.7, "tensor": [[-2.49, 0, -0.07], [0, -2.78, 0], [-0.09, 0, -2.83]]}, {"site": "C2", "mean": -2.73, "tensor": [[-2.99, 0, 0.08], [0, -2.81, 0], [0.11, 0, -2.4]]}, {"site": "C3", "mean": -2.71, "tensor": [[-2.8, 0, 0.05], [0, -2.7, 0], [0.06, 0, -2.64]]}, {"site": "N", "mean": -3.01, "tensor": [[-3.33, 0, -0.09], [0, -2.59, 0], [-0.1, 0, -3.09]]}]}, "structure": {"cell": {"a": 5.072, "b": 3.092, "c": 5.364, "beta": 90.24}, "sites": [["Ga", "1a", 0, 0, 0], ["Si", "1a", 0.4933, 0, 0.6675], ["Si", "1b", 0.5005, 0.5, 0.1738], ["Si", "1b", 0.9893, 0.5, 0.5014], ["C", "1a", 0.3956, 0, 0.0061], ["C", "1a", 0.8629, 0, 0.652], ["C", "1b", 0.3637, 0.5, 0.5009], ["N", "1b", 0.8582, 0.5, 0.1903]], "relaxed_in": "r²SCAN", "starting_structure": "a calculated one from the Alexandria database"}, "ground_state": {"method": "r²SCAN", "program": "dft", "energy_above_hull_meV_per_atom": 43, "magnetic_order": "none"}, "notes_on_the_results": {"notes": ["The field's first k-mesh was too coarse, so HSE06's response is from a finer one."]}, "run_times": {"this_property": ["HSE06 single point (8 atoms, 32 k-points): 7 s on 16 vCPUs (AMD EPYC).", "HSE06 DFPT permittivity and Born charges with their ground state (8 atoms, 32 k-points): 96 s on 16 vCPUs (AMD EPYC).", "HSE06 DFPT permittivity and Born charges with their ground state (8 atoms, 128 k-points, 360-point k-mesh for the field's response in a reduced basis, 672-point k-mesh for the sum of the electric susceptibility, 4×4×4 k-mesh for the exact exchange in that response): 35 min on 32 vCPUs (Intel Xeon).", "Together these used 19 vCPU-hours."]}}